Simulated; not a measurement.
{"formula": "Ra2H2Te", "space_group": "I4/mmm", "property": "refractive index and optical absorption", "method": {"name": "r²SCAN+rVV10 by independent particles, moved to HSE06's gap, without excitons, local fields, phonons or spin–orbit coupling", "program": "dft", "known_error": "In our tests on 54 crystals with direct gaps over 1.2 eV, it missed the refractive index measured below the gap by 3% on average, while Abbe numbers were about a quarter too high, and absorption near the edge was often only half the measured."}, "notes": ["If p, d or f levels of Te form a band edge, spin–orbit coupling mixes them, which can brighten a weak or forbidden transition, though not one that parity forbids, and can shrink the spread between polarisations.", "The onsets share the error of HSE06's gap. In our tests on 150 semiconductors to which it gave 1 to 4 eV, HSE06 missed the measured gap by 0.3 eV on average, and was up to about 1 eV too narrow in ionic ones.", "Coordinates of k are in the reciprocal axes of the conventional cell.", "The remaining notes are on the crystal's structure and ground state.", "Nearly all the compounds of Ra from which the hull is built are copies of like elements' compounds, so a missing competing phase is likelier than usual.", "The gap in r²SCAN+rVV10 is typically 20 to 30% too narrow, by our tests.", "With spin–orbit coupling a gap in r²SCAN+rVV10 is usually too narrow, so it needn't be nearer the real one than the gap without."], "caution": "Some of these results are doubtful; see the notes after them.", "values": {"refractive_index_at_long_wavelengths": 2.24, "electronic_permittivity": 5.03, "refractive_index_at_589_nm": 2.39, "refractive_index_at_589_nm_by_polarisation": {"across c": 2.38, "along c": 2.41}, "birefringence_at_long_wavelengths": 0.003, "birefringence_at_589_nm": 0.03, "abbe_number": null, "onset_of_direct_absorption_at_1_per_μm_eV": 2.74, "onset_above_band_gap_eV": 0.14, "onset_of_direct_absorption_at_10_per_μm_eV": 3.46, "direct_absorption_at_589_nm_per_μm": 0, "efficiency_of_an_ideal_solar_cell_0.5_μm_thick_by_direct_absorption_percent": 7.5}, "structure": {"cell": {"a": 4.5, "c": 14.289}, "sites": [["Ra", "4e", 0, 0, 0.36], ["H", "4d", 0, 0.5, 0.25], ["Te", "2a", 0, 0, 0]], "relaxed_in": "r²SCAN+rVV10", "starting_structure": "a guess, made by putting other elements into another crystal's structure, with its cell estimated from like compounds, by learned potentials and a fit to DFT's volumes"}, "ground_state": {"method": "r²SCAN+rVV10", "program": "dft", "energy_above_hull_meV_per_atom": 0, "magnetic_order": "none"}, "notes_on_the_results": {"notes": ["Every transition is moved up by 0.42 eV, which makes the least direct gap 2.62 eV, as in HSE06. That is also its band gap, to within 0.02 eV.", "The transition across r²SCAN+rVV10's least direct gap, at the zone-boundary point k = (0, 0, 1), is weak: its Kane energy 2|p|²/m is 0.12 eV, as a mean over polarisations (0.18 across c and 0.00 along c). That is summed over the 2 transitions within about 0.03 eV of the lowest. The first transition at that point whose mean Kane energy is 1 eV or more lies 0.10 eV higher.", "Some polarisation reaches 1 per μm at 2.71 eV, and at 3.05 eV all of them do, a spread of 0.34 eV. By axis, it is first reached at 3.05 eV across c and 2.71 eV along c.", "Up to 10 eV, the mean ε₂, smoothed by 0.1 eV, has peaks of 8.7 at 5.1 eV and 8.5 at 5.8 eV.", "The mean index rises by 0.1449 from 656 to 486 nm, for an Abbe number of 9.6, which doesn't count, since the crystal absorbs at or near those wavelengths.", "Sunlight (AM1.5G) offers 5.0 mA/cm² above the band gap of 2.60 eV, of which a film 500 nm thick on a mirror, with no reflection at its front, absorbs 3.6. With only the radiative loss of a perfect absorber with that gap, a film's efficiency would be 7.5%.", "Spin–orbit coupling, which is left out, narrows the least direct gap by 0.30 eV, and may move the onsets by as much. A solar cell's efficiency could be far from this one."]}, "run_times": {"this_property": ["HSE06 single point with band energies, 2 runs (5 atoms, 75 k-points): 8 s (bands at 1 k-point) and 21 s (bands at 4 k-points) on 16 vCPUs.", "r²SCAN+rVV10 single point with independent-particle optics, 2 runs (5 atoms, 147 k-points): 31 s (1 k-point for the optics, 20 empty bands) and 62 s (37 empty bands, k·p interpolation between the k-points) on 4 vCPUs (Intel Xeon).", "Together these used 14 vCPU-minutes."]}}